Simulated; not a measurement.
{"formula": "Ir4PtAl5", "space_group": "P4/mmm", "property": "surface energy and work function", "of": {"face": "(1 0 0)", "terminations": ["3 Al (out of 5 Al), with Ir4Pt at 1.47 Å beneath it as cut", "2 Al (out of 5 Al), with Ir4Pt at 1.47 Å beneath it as cut"]}, "method": {"name": "r²SCAN on a slab", "program": "dft", "known_error": "In our r²SCAN tests, work functions were 0.2 eV too low on average and up to 0.7 (37 faces of 16 crystals), and five elements' mean surface energies within 21% of measurement; compounds' are untested."}, "notes": ["The surface stress is rough: in our test on one face of a metal, it went from 0.8 to 1.9 N/m with the mesh and the thickness.", "The cut shares one plane's atoms unevenly between the two sides, and a face that ends in a whole plane can have very different values.", "The slab's two sides differ, so its energy and stress are their means, and any pair of numbers is in the order of the terminations.", "The slab is bare and stoichiometric. A learned potential (PET-OMat) chose its cut and starting positions, from which r²SCAN relaxed it, with its middle held. A reconstruction may have been missed, and no other thickness was tried.", "The values leave out spin–orbit coupling."], "values": {"mean_surface_energy_J_per_m2": 2.57, "work_function_eV": [3.86, 4.24], "mean_tensile_surface_stress_averaged_over_directions_N_per_m": 3.5, "outer_atoms_move_out_from_slab_middle_A": [{"Al": {"least": -0.25, "greatest": -0.12}}, {"Al": -0.15}]}, "structure": {"cell": {"a": 2.937, "c": 15.818}, "sites": [["Ir", "2g", 0, 0, 0.2076], ["Ir", "2g", 0, 0, 0.4034], ["Pt", "1a", 0, 0, 0], ["Al", "1d", 0.5, 0.5, 0.5], ["Al", "2h", 0.5, 0.5, 0.1077], ["Al", "2h", 0.5, 0.5, 0.305]], "relaxed_in": "r²SCAN", "starting_structure": "a calculated one from the Alexandria database", "slab": {"atoms": 40, "thickness_A": 11.7, "surface_cell": {"a": 2.94, "b": 15.82, "gamma": 90.0}}}, "ground_state": {"method": "r²SCAN", "program": "dft", "energy_above_hull_meV_per_atom": 31, "magnetic_order": "none"}, "notes_on_the_results": {"notes": ["The cut breaks 34.4 Ir–Al (2.58 to 2.61 Å), 10.8 Al–Al (2.94 Å), 8.6 Ir–Ir (2.94 Å), 8.6 Pt–Al (2.69 Å) and 2.2 Pt–Pt (2.94 Å) bonds per nm², for the two new faces together."]}, "run_times": {"this_property": ["The learned potential PET-OMat, first guess at the structure, which DFT may not use (10 atoms): 11 s on 4 vCPUs (AMD EPYC).", "The learned potential PET-OMat, screening and relaxations of candidate slabs, 3 runs (at most 112 atoms): from 25 s (1 face) to 1.9 min (15 faces) on 16 vCPUs (Intel Xeon), summing to 2.8 min.", "r²SCAN relaxation in a fixed cell, 3 runs (cell with vacuum): from 14 s (20 atoms, 91 k-points, 4 steps) to 79 s (40 atoms, 39 k-points, 5 steps) on 16 vCPUs (AMD EPYC), summing to 2.4 min.", "r²SCAN single point, 6 runs: from 12 s (10 atoms, 1,748 k-points) to 83 s (40 atoms, 76 k-points, cell with vacuum) on 16 vCPUs (AMD EPYC), summing to 3.5 min.", "Together these used 2.3 vCPU-hours.", "These runs were for 3 cuts of its faces together."]}}